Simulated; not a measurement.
{"formula": "Ba3NF3", "space_group": "P2_1/m", "property": "electronic permittivity and Born charges", "method": {"name": "HSE06 perturbation theory, with the ions held, on the structure from r²SCAN", "program": "dft", "known_error": "In our tests of HSE06 on 19 crystals without moments, the electronic permittivity was typically 2% from the measured one, and at worst 35% too low."}, "notes": ["The indices and the reflectance, at normal incidence, hold well below the gap and above the vibrations, and the polarisability is by Clausius and Mossotti's relation. A single permittivity is a mean over directions, and the single index and the reflectance follow from the mean electronic permittivity. The principal indices are listed lowest first, and the birefringence is their spread.", "Tensors have x along a and y in the plane of a and b, and a Born tensor is that of the atom at its site's listed position, with a row for each direction of the field. An element's sites are numbered in the structure's order.", "The structure's stability wasn't tested in HSE06.", "The remaining notes are on the crystal's structure and ground state.", "The gap in r²SCAN is typically 20 to 30% too narrow, by our tests."], "structure": {"cell": {"a": 7.602, "b": 4.052, "c": 10.602, "beta": 102.14}, "sites": [["Ba", "2e", 0.0831, 0.25, 0.3677], ["Ba", "2e", 0.2247, 0.25, 0.9244], ["Ba", "2e", 0.5933, 0.25, 0.3453], ["N", "2e", 0.1675, 0.25, 0.657], ["F", "2e", 0.0103, 0.25, 0.108], ["F", "2e", 0.5544, 0.25, 0.0977], ["F", "2e", 0.6478, 0.25, 0.6053]], "relaxed_in": "r²SCAN", "starting_structure": "a calculated one from the Alexandria database"}, "values": {"electronic_permittivity": 3.34, "refractive_index": 1.83, "principal_refractive_indices": [1.761, 1.81, 1.905], "birefringence": 0.144, "reflectance_below_the_gap": 0.085, "electronic_polarisability_Å3_per_formula_unit": 16.7, "electronic_permittivity_tensor": [[3.15, 0, 0.08], [0, 3.63, 0], [0.08, 0, 3.23]], "born_charges_e": [{"site": "Ba1", "mean": 2.37, "tensor": [[2.14, 0, 0.28], [0, 2.84, 0], [0.25, 0, 2.12]]}, {"site": "Ba2", "mean": 2.5, "tensor": [[2.2, 0, 0.03], [0, 2.38, 0], [-0.06, 0, 2.91]]}, {"site": "Ba3", "mean": 2.48, "tensor": [[2.49, 0, -0.33], [0, 2.97, 0], [-0.08, 0, 1.98]]}, {"site": "N", "mean": -3.06, "tensor": [[-2.43, 0, -0.24], [0, -3.97, 0], [-0.25, 0, -2.78]]}, {"site": "F1", "mean": -1.38, "tensor": [[-1.24, 0, 0.27], [0, -1.25, 0], [0.56, 0, -1.64]]}, {"site": "F2", "mean": -1.32, "tensor": [[-1.18, 0, -0.32], [0, -1.22, 0], [-0.53, 0, -1.54]]}, {"site": "F3", "mean": -1.59, "tensor": [[-1.98, 0, 0.31], [0, -1.75, 0], [0.11, 0, -1.06]]}]}, "ground_state": {"method": "r²SCAN", "program": "dft", "energy_above_hull_meV_per_atom": 41, "magnetic_order": "none"}, "run_times": {"this_property": ["HSE06 single point (14 atoms, 18 k-points): 11 s on 16 vCPUs (AMD EPYC).", "HSE06 DFPT permittivity and Born charges with their ground state (14 atoms, 18 k-points, further k-points of its own for the field's response): 63 s on 16 vCPUs (AMD EPYC).", "Together these used 20 vCPU-minutes."]}}